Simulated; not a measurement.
{"formula": "YNi4Pd8", "space_group": "I4/mmm", "property": "orbital make-up of the electronic states", "method": {"name": "r²SCAN, with Löwdin's projections of the states", "program": "our DFT code", "known_error": "In our tests on 61 crystals, our DFT code and VASP agreed within 0.05 eV on a centre and 1 point on a share nine times in ten, but another choice of orbitals often changes a share by 10 to 60% of itself, and typically moves a centre by 0.1 eV, or by 0.3 for an early metal's d and 0.7 for a metal's p."}, "notes": ["Our DFT code projects the states on free atoms' orbitals, made orthogonal by Löwdin's method, and our own script averages over energy, so counts and shares are approximate.", "A shell's centre is the mean energy of the middle 80% of its filled states, over all its element's atoms, and its marks are the means around their 10% and 90% points. Its count includes its share of the bonds, so a formally empty shell has one too.", "Energies are from the Fermi level, and states are counted down to −12 eV, or −17 for Y 4d. A shell may have gaps between its marks, so its centre is a mean and needn't be a level. Weight in a distant band can pull a mark far out, and the centre too.", "Densities of states are of both spins, and are converged to about 5%, except beside narrow peaks and in dips. Those at the Fermi level are averaged over about 0.1 eV, so beside a steep edge they take in its tail.", "The rest of the states lies in shells that aren't named, such as most elements' outer s, or in no orbital, as between the atoms. Most metals' empty p shells aren't projected on, so their neighbours' counts and shares take in part of that weight.", "The d shell of Y is wide enough to take in part of the neighbours' states, so its weight in the filled states and at the Fermi level can be too high.", "The remaining notes are on the crystal's structure and ground state.", "r²SCAN can give a metal moments that are too large, or that the real one lacks, and can choose the wrong order."], "structure": {"cell": {"a": 8.753, "c": 4.975}, "sites": [["Y", "2a", 0, 0, 0], ["Ni", "8f", 0.25, 0.25, 0.25], ["Pd", "8i", 0.3452, 0, 0], ["Pd", "8j", 0.2815, 0.5, 0]], "relaxed_in": "r²SCAN", "starting_structure": "a calculated one from the Alexandria database"}, "values": {"filled_shells": {"Y 4d": {"electrons_per_atom": 1.8, "centre_eV": -2.89, "lower_mark_eV": -5.1, "upper_mark_eV": -0.7}, "Ni 3d": {"electrons_per_atom": 8.7, "centre_eV": -2.13, "lower_mark_eV": -4.2, "upper_mark_eV": -0.6}, "Pd 4d": {"electrons_per_atom": 9.3, "centre_eV": -2.86, "lower_mark_eV": -4.7, "upper_mark_eV": -0.8}}, "states_at_the_fermi_level_per_eV_per_atom": 0.73, "mean_states_per_eV_per_atom_in_ranges_from_the_fermi_level": {"−1.5 to 0 eV": 1.62, "−0.3 to 0 eV": 0.82, "0 to 0.3 eV": 0.9, "0 to 1.5 eV": 0.51}, "shares_at_the_fermi_level_percent": {"Ni 3d": 46, "Pd 4d": 39, "Y 4d": 2, "the rest": 12}, "states_at_the_fermi_level_per_eV_per_atom_of_its_element": {"Y 4d": 0.24, "Ni 3d": 1.09, "Pd 4d": 0.47}}, "ground_state": {"method": "r²SCAN", "program": "our DFT code", "energy_above_hull_meV_per_atom": 29, "magnetic_order": "ferromagnetic"}, "notes_on_the_results": {"notes": ["Within 1.5 eV of the Fermi level the density of states, per eV and atom and averaged over about 0.1 eV, is highest (2.22) at −1.10 eV. Within 1.5 eV of the Fermi level it is lowest (0.31) at +1.10 eV."]}, "run_times": {"this_property": ["Our DFT code, r²SCAN single point with density of states (13 atoms, 8×8×8 k-mesh, 15×15×15 k-mesh for the density of states, spin-polarised): 2.9 min on 16 vCPUs (Intel Xeon)."]}}